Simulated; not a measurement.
{"formula": "Na4Sc3AlS8", "space_group": "R-3m", "property": "electric field gradients and quadrupole couplings", "method": {"name": "r²SCAN", "program": "dft", "known_error": "In our tests on 74 crystals, 83 quadrupole couplings of various elements lay typically 10% from the measured ones, and within 25% four times in five, though small ones can be far off."}, "notes": ["The gradients are for atoms at rest. Vzz is the tensor's principal value of largest size. A coupling is the size of eQVzz/h, for the isotope's tabulated quadrupole moment Q (Stone, IAEA, INDC(NDS)-0833, 2021). A site's number counts its element's sites in the structure's order.", "The remaining notes are on the crystal's structure and ground state.", "The gap in r²SCAN is typically 20 to 30% too narrow, by our tests."], "structure": {"cell": {"a": 7.431, "c": 19.677}, "sites": [["Na", "3a", 0, 0, 0], ["Na", "9e", 0.5, 0, 0], ["Sc", "9d", 0.5, 0, 0.5], ["Al", "3b", 0, 0, 0.5], ["S", "6c", 0, 0, 0.2394], ["S", "18h", 0.1602, 0.8398, 0.5706]], "relaxed_in": "r²SCAN", "starting_structure": "a calculated one from the Alexandria database"}, "values": {"sites": {"Na1": {"Vzz_1e21_V_per_m2": -0.25, "asymmetry": 0.0, "isotope": "23Na", "quadrupole_coupling_size_MHz": 0.636, "highest_NQR_line_MHz": 0.318}, "Na2": {"Vzz_1e21_V_per_m2": -0.41, "asymmetry": 0.16, "isotope": "23Na", "quadrupole_coupling_size_MHz": 1.03, "highest_NQR_line_MHz": 0.519}, "Sc": {"Vzz_1e21_V_per_m2": 0.8, "asymmetry": 0.34, "isotope": "45Sc", "quadrupole_coupling_size_MHz": 4.27, "highest_NQR_line_MHz": 0.903}, "Al": {"Vzz_1e21_V_per_m2": -0.169, "asymmetry": 0.0, "Vzz_axis": "along c", "isotope": "27Al", "quadrupole_coupling_size_MHz": 0.598, "highest_NQR_line_MHz": 0.179}, "S1": {"Vzz_1e21_V_per_m2": 0.21, "asymmetry": 0.0, "isotope": "33S", "quadrupole_coupling_size_MHz": 0.36, "highest_NQR_line_MHz": 0.18}, "S2": {"Vzz_1e21_V_per_m2": 4.02, "asymmetry": 0.02, "isotope": "33S", "quadrupole_coupling_size_MHz": 6.74, "highest_NQR_line_MHz": 3.37}}}, "ground_state": {"method": "r²SCAN", "program": "dft", "energy_above_hull_meV_per_atom": 31, "magnetic_order": "none"}, "notes_on_the_results": {"notes": ["By Löwdin's projections, Al's p orbital along the axis of Vzz holds 0.57 electrons, and the two across it 0.56 each on average. These counts move charge from anions to cations, so they compare only between sites with like neighbours, and to about 0.03 electron. In our tests an imbalance of under 0.2 electron followed the gradient poorly."]}, "run_times": {"this_property": ["r²SCAN single point with electric field gradients (16 atoms, 5×5×5 k-mesh): 10 s on 4 vCPUs (Intel Xeon).", "r²SCAN single point (16 atoms, 5×5×5 k-mesh): 13 s on 4 vCPUs (Intel Xeon).", "Together these used 92 vCPU-seconds."]}}